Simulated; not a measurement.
{"formula": "C14H16N2O6S2", "space_group": "P2_1/c", "property": "Bader charges", "method": {"name": "r²SCAN+rVV10, with Bader's analysis of the density", "program": "our DFT code", "known_error": "In our tests on over 100 crystals, our DFT code's and VASP's mean charges of an element differed by 0.01 e in the median, and by about 0.3 e at most, in perchlorates, where our DFT code's match a calculation with all the electrons."}, "notes": ["Sites are numbered by element in the order of the structure's list, and are given only where an element's atoms differ by 0.05 e or more.", "A Bader charge is not an oxidation state: in a salt it's usually smaller, and in an alloy it also counts how the atoms share the space.", "Our own script averages the atoms' charges, and gives any maximum of the density on a bond between two like atoms of a non-metal or metalloid to those atoms.", "The remaining notes are on the crystal's structure and ground state.", "In a crystal of molecules, the gap in r²SCAN+rVV10 was typically 35 to 45% narrower than by G₀W₀ in our tests."], "structure": {"cell": {"a": 12.215, "b": 5.24, "c": 13.694, "beta": 115.87}, "sites": [["C", "4e", 0.0383, 0.0765, 0.4251], ["C", "4e", 0.0522, 0.7221, 0.0669], ["C", "4e", 0.0885, 0.6383, 0.9894], ["C", "4e", 0.1008, 0.1117, 0.3538], ["C", "4e", 0.1842, 0.7414, 0.9603], ["C", "4e", 0.2925, 0.1761, 0.6905], ["C", "4e", 0.4535, 0.1921, 0.9008], ["H", "4e", 0.0922, 0.6131, 0.6181], ["H", "4e", 0.2463, 0.6025, 0.8458], ["H", "4e", 0.2226, 0.1637, 0.7198], ["H", "4e", 0.2577, 0.2345, 0.1109], ["H", "4e", 0.3309, -0.0123, 0.6914], ["H", "4e", 0.374, 0.1642, 0.9166], ["H", "4e", 0.4862, 0.0083, 0.8871], ["H", "4e", 0.4739, 0.7082, 0.0325], ["O", "4e", 0.084, 0.2234, 0.7867], ["O", "4e", 0.2496, 0.5746, 0.4985], ["O", "4e", 0.3512, 0.6179, 0.7958], ["N", "4e", 0.1864, 0.5821, 0.8809], ["S", "4e", 0.4117, 0.1216, 0.2803]], "relaxed_in": "r²SCAN+rVV10", "starting_structure": "a measured one from the Crystallography Open Database"}, "values": {"mean_charges_e": {"C": 0.37, "H": 0.15, "O": -1.26, "N": -1.33, "S": 1.26}, "charges_of_unlike_sites_e": {"C1": -0.02, "C2": 0.02, "C3": -0.03, "C4": 1.54, "C5": 1.53, "C6": -0.24, "C7": -0.2, "H1": 0.12, "H2": 0.55, "H3": 0.11, "H4": 0.1, "H5": 0.1, "H6": 0.09, "H7": 0.1, "H8": 0.07, "O1": -1.21, "O2": -1.21, "O3": -1.35}, "mean_basin_volumes_Å3": {"C": 8.9, "H": 5.6, "O": 18.4, "N": 15.0, "S": 16.4}}, "ground_state": {"method": "r²SCAN+rVV10", "program": "our DFT code", "energy_above_hull_meV_per_atom": 209, "magnetic_order": "none"}, "notes_on_the_results": {"notes": ["The remaining notes are on the crystal's structure and ground state.", "Its volume ends 5% smaller than in the measured structure from which it began. The calculation leaves out thermal and zero-point expansion."]}, "run_times": {"this_property": ["Our DFT code, r²SCAN+rVV10 single point with Bader charges (80 atoms, 63 k-points): 64 s on 16 vCPUs (Intel Xeon)."]}}